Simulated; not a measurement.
{"step": "CHNH2* → NH2* + CH*", "face": "CoSi₂(111)", "about": "Part of a network of reactions for the thermal atomic layer deposition of CoSi2 on itself. The slab was cut from the crystal at rev-vdW-DF2's lattice (a = 5.349 Å), and is 10.7 Å thick, with its lowest 50% of atoms held and Si outermost. In rev-vdW-DF2 it had the lowest surface energy of 18 endings of 9 low-index faces that aren't polar, each in its smallest cell, at chemical potentials midway between those of the film's equilibria with its two neighbouring solids. In rev-vdW-DF2's tests of this slab with Cl, CO and an adatom, a finer k-mesh than the energies' moved an energy of adsorption by up to 0.02 eV (1.6%), a wider cell (where the site was the same) by 0.01 eV (1.2%), and more held layers by 0.09 eV (7.5%), where the percentages are of those energies' mean size.", "method": "Plane-wave PAW DFT in our DFT code. rev-vdW-DF2 made the structures and vibrations, from starts that learned potentials proposed, and r²SCAN+rVV10, optB88-vdW and RPBE are single points on those structures. optB88-vdW is close kin to rev-vdW-DF2, so their agreement shows little, and RPBE has no dispersion, so it binds large fragments too weakly. A star marks what is adsorbed. Each fragment is alone in its cell on a clean face, where a film that grows is crowded and rough. Energies are electronic, with no zero-point energy unless they say so. The slab is Co36Si72, with its lowest 54 atoms held, in a cell of 1.12 nm² by 27.5 Å, with a dipole correction. Its k-mesh is 2×2 shifted for structures and 3×3 shifted for energies, which are extrapolated from a Gaussian smearing of 0.2 eV. Each energy had a search for lower electronic states. rev-vdW-DF2's also tested for a magnet, and the other methods have spin only where it found one. Wavenumbers are with the slab held still, so by the reduced mass the stretch of a bond to one of its atoms is too low, by up to about half where that atom is much the lighter. Reactants and products are each at their lowest found, and apart, from runs that aren't among those timed here. Atoms count as bonded within 1.22 times the sum of their covalent radii plus 0.1 Å, and hollows of different stacking aren't told apart.", "search": "The learned potential PET-MAD began 18 scans and 40 guesses with the bonds half made, and refined the lowest, which it also tried at 24 other places. Another learned potential climbed from 32 copies of the lowest tops. DFT tried 1 of the lowest paths, and a lower one may exist. Moves between sites and conformers are taken to be faster than the step. One calculator jumped between all these structures, which is the likely cause of any warning on its trajectory's energy.", "known_errors": ["Against 15 barriers of small molecules on Ru, Rh, Ir and NiAl, derived from measurements (three are those of functionals that match molecular beams, one of them RPBE), the mean absolute error was 0.41 eV (46% of the mean size) in rev-vdW-DF2, 0.50 (55%) in r²SCAN+rVV10, 0.35 (39%) in optB88-vdW and 0.16 (18%) in RPBE. On average rev-vdW-DF2 put the 7 from the gas 0.56 eV (77%) too low, the 5 splittings on the surface 0.29 eV (31%) too low and the 3 recombinations 0.28 eV (22%) too high. In rev-vdW-DF2, 29 differences between them of over 0.2 eV (0.87 on average) were 58% off, and 86% had the right sign. So rev-vdW-DF2 missed our pass mark (0.2 eV and 25%, with differences under 50% off and 85% right in sign). RPBE met it. Trends between faces are barely tested. No measured case had a halogen, a precursor or a large ligand, or was on Mo or a silicide.", "A random 162 steps were searched again on PET-MAD alone, about three times as hard and from another seed. In rev-vdW-DF2 its top was over 0.1 eV lower (about 14% of a typical barrier) in 24, and that much higher in 11. Only 10 of the lower ones were converged saddles that lead to the products, and those were at most 0.5 eV lower.", "As a test of the program alone, VASP made r²SCAN+rVV10 single points on the same structures for 1099 steps of smaller fragments without spin. Its barriers differed from our DFT code's by a mean 0.004 eV (0.6% of their mean size), and by at most 0.03."], "outcome": "The top is a saddle that was converged on DFT's forces, with a negative curvature along its mode. DFT relaxations from its two sides gave the structures before and after it. Those could stop at 0.05 eV/Å, so either may be a shelf and no true minimum.", "top_above_the_reactants_eV": {"rev-vdW-DF2": 0.87, "r²SCAN+rVV10": 0.87, "optB88-vdW": 0.81, "RPBE": 0.83, "range": "0.06 eV, 7% of their mean size (0.06 eV without RPBE)"}, "reaction_energy_eV": {"rev-vdW-DF2": -0.18, "r²SCAN+rVV10": -0.42, "optB88-vdW": -0.15, "RPBE": -0.07, "range": "0.35 eV, 171% of their mean size (0.27 eV without RPBE)", "signs": "agree"}, "rates": {"about": "By transition-state theory, at kT/h over the highest in free energy of the top and the two sides, with no tunnelling, diffusion or count of equivalent paths. Where two fragments meet, a constant is per site, and is to be multiplied by both coverages. The adsorbate's atoms vibrate harmonically on a rigid slab, with imaginary modes and those under 50 cm⁻¹ raised to that, which understates the entropy of what is loosely bound.", "°C": [200, 300, 400], "forward": {"rev-vdW-DF2_zero_point_change_to_the_top_eV": -0.1, "rev-vdW-DF2_prefactor_over_the_top_at_300_°C_per_s": "1.3e+13", "log10_rate_constant_per_s": {"rev-vdW-DF2": [4.9, 6.4, 7.5], "r²SCAN+rVV10": [4.8, 6.3, 7.4], "optB88-vdW": [5.5, 6.9, 7.9], "RPBE": [5.3, 6.7, 7.7], "range": [0.7, 0.6, 0.5], "range_without_RPBE": [0.7, 0.6, 0.5]}}, "backward": {"rev-vdW-DF2_zero_point_change_to_the_top_eV": -0.06, "rev-vdW-DF2_prefactor_over_the_top_at_300_°C_per_s": "1.4e+13", "log10_rate_constant_per_s": {"rev-vdW-DF2": [2.6, 4.5, 5.9], "r²SCAN+rVV10": [-0.1, 2.3, 4.0], "optB88-vdW": [3.5, 5.3, 6.5], "RPBE": [4.1, 5.7, 6.9], "range": [4.2, 3.4, 2.9], "range_without_RPBE": [3.6, 3.0, 2.5]}}}, "in_rev-vdW-DF2": {"apart": {"CHNH2*": "C to 1 Co and 1 Si; N to 1 Si", "CH*": "C to 2 Co and 2 Si", "NH2*": "N to 1 Co and 1 Si"}, "along_the_path": {"before": {"eV_against_the_top_on_the_structures_mesh": -0.87, "parting_C1–N3_Å": 1.5, "bonded": "C to 1 Co and 1 Si; N to 1 Si"}, "top": {"eV_against_the_top_on_the_structures_mesh": 0.0, "parting_C1–N3_Å": 2.22, "bonded": "C to 1 Co and 1 Si; N to 1 Si"}, "after": {"eV_against_the_top_on_the_structures_mesh": -0.68, "parting_C1–N3_Å": 3.5, "bonded": "C to 1 Co and 1 Si; N to 1 Co and 1 Si"}}, "at_the_top": {"bonds_to_the_slab_Å": {"C1–Co(s)": [1.84], "C1–Si(s)": [1.88], "N3–Si(s)": [1.81]}, "own_bonds_Å": {"C1–H2": 1.09, "N3–H4": 1.02, "N3–H5": 1.02}, "bader_charge_e": -1.33, "bader_charges_e": {"C1": -0.84, "H2": 0.07, "N3": -1.31, "H4": 0.38, "H5": 0.37}, "work_function_eV": {"clean": 5.15, "with_it": 4.44}, "d_band_centre_of_the_bonded_atoms_when_clean_eV": -1.26, "largest_move_of_a_slab_atom_Å": 0.2, "wavenumbers_cm-1": "276i 130 255 367 473 538 614 679 751 780 875 1490 3061 3352 3458", "structure_Å": "C1 0.00 0.00 1.10; H2 0.02 0.50 2.07; N3 -1.87 -0.97 1.81; H4 -1.93 -1.89 2.26; H5 -2.19 -0.24 2.45; Co(s) -0.53 0.39 -0.61; Si(s) 1.39 -0.86 0.19; Si(s) -2.40 -0.83 0.08"}}, "run_times": ["a search for a fragment's poses with the learned potential PET-MAD (113 atoms): 202 s on 16 vCPUs (Intel Xeon).", "a search for a step's saddles with the learned potential PET-MAD (113 atoms): 1,913 s on 16 vCPUs (AMD EPYC).", "rev-vdW-DF2 search for a saddle and its ends in our DFT code, with the learned potential PET-MAD choosing the steps (113 atoms): 840 s on 16 vCPUs (Intel Xeon).", "rev-vdW-DF2 relaxation of a slab in our DFT code (108 atoms): 32 s on 16 vCPUs (AMD EPYC).", "rev-vdW-DF2 single point on a slab in our DFT code, with a search for lower electronic states, 3 runs (108 to 113 atoms): 19 to 412 s each on 16 vCPUs (AMD EPYC).", "r²SCAN+rVV10 single point on a slab in our DFT code, with a search for lower electronic states, 2 runs (108 to 113 atoms): 115 to 198 s each on 16 vCPUs (AMD EPYC).", "optB88-vdW single point on a slab in our DFT code, with a search for lower electronic states, 2 runs (108 to 113 atoms): 45 to 73 s each on 16 vCPUs (AMD EPYC).", "RPBE single point on a slab in our DFT code, with a search for lower electronic states, 2 runs (108 to 113 atoms): 34 to 72 s each on 16 vCPUs (AMD EPYC, Intel Xeon).", "searches for saddles and their ends with a learned potential, and not DFT (113 atoms): 17 s on one shared H100.", "rev-vdW-DF2 force constants of an adsorbate by finite differences in our DFT code (113 atoms): 624 s on 16 vCPUs (AMD EPYC)."]}